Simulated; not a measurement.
{"formula": "Tl2ThI4Cl2", "space_group": "C2/m", "property": "electric field gradients and quadrupole couplings", "method": {"name": "r²SCAN+rVV10", "program": "dft", "known_error": "In our tests on 74 crystals, 83 quadrupole couplings of various elements lay typically 10% from the measured ones, and within 25% four times in five, though small ones can be far off."}, "notes": ["The gradients are for atoms at rest. Vzz is the tensor's principal value of largest size. A coupling is the size of eQVzz/h, for the isotope's tabulated quadrupole moment Q (Stone, IAEA, INDC(NDS)-0833, 2021).", "Spin–orbit coupling is left out, which can move the gradients at and beside Tl, Th and I. In our tests it moved some heavy elements' by next to nothing, and Bi's in Bi₂Se₃ by over half.", "We haven't compared a gradient at Tl and Th with measurement, so the known error doesn't cover it.", "The remaining notes are on the crystal's structure and ground state.", "Without spin–orbit coupling, the gap in r²SCAN+rVV10 of a halide of Tl or Pb is typically about 10% too narrow.", "With spin–orbit coupling a gap in r²SCAN+rVV10 is usually too narrow, so it needn't be nearer the real one than the gap without."], "caution": "The crystal's structure or ground state is in some doubt; see the notes after the results.", "values": {"sites": {"Tl": {"Vzz_1e21_V_per_m2": -2.24, "asymmetry": 0.07}, "Th": {"Vzz_1e21_V_per_m2": -32.4, "asymmetry": 0.08, "isotope": "229Th", "quadrupole_coupling_size_MHz": 2434, "highest_NQR_line_MHz": 729}, "I": {"Vzz_1e21_V_per_m2": -9.22, "asymmetry": 0.35, "isotope": "127I", "quadrupole_coupling_size_MHz": 153, "highest_NQR_line_MHz": 45.0}, "Cl": {"Vzz_1e21_V_per_m2": 2.68, "asymmetry": 0.47, "Vzz_axis": "towards a neighbouring Th", "isotope": "35Cl", "quadrupole_coupling_size_MHz": 5.3, "highest_NQR_line_MHz": 2.74}}}, "structure": {"cell": {"a": 12.987, "b": 8.394, "c": 6.351, "beta": 97.33}, "sites": [["Tl", "4i", 0.3292, 0, 0.7426], ["Th", "2a", 0, 0, 0], ["I", "8j", 0.1129, 0.2642, 0.7806], ["Cl", "4i", 0.1527, 0, 0.3123]], "relaxed_in": "r²SCAN+rVV10", "starting_structure": "a calculated one from the Alexandria database"}, "ground_state": {"method": "r²SCAN+rVV10", "program": "dft", "energy_above_hull_meV_per_atom": 57, "magnetic_order": "none"}, "notes_on_the_results": {"notes": ["By Löwdin's projections, Cl's p orbital along the axis of Vzz holds 1.72 electrons, and the two across it 1.83 each on average. These counts move charge from anions to cations, so they compare only between sites with like neighbours, and to about 0.03 electron. In our tests an imbalance of under 0.2 electron followed the gradient poorly.", "The remaining notes are on the crystal's structure and ground state.", "The crystal's relaxation moved far from the starting structure."]}, "run_times": {"this_property": ["r²SCAN+rVV10 single point with electric field gradients (9 atoms, 120 k-points): 28 s on 4 vCPUs (Intel Xeon).", "r²SCAN+rVV10 single point (9 atoms, 120 k-points): 44 s on 4 vCPUs (Intel Xeon).", "Together these used 4.8 vCPU-minutes."]}}